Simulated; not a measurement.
{"material": "amorphous Co₉₁Ta₅Zr₄", "nominal_atomic_percent": {"Co": 91, "Ta": 5, "Zr": 4}, "how_its_cells_were_made": "The learned potential PET-OMat-S 1.0 cooled 4 melts of about 100 atoms (starting temperature 1700 to 1800 K) at 13 to 39 K/ps, with its pressure corrected to DFT's, to 45% of their starting temperature, and then to 300 K in a few ps. VASP, in r²SCAN at one k-point, with collinear spin from a ferromagnetic start, then relaxed each glass's atoms and volume at 0 K. So fast a quench leaves more disorder than a real glass has, and the composition may really crystallise or unmix.", "cell": "Number 4 of 4. One cell's values scatter about the glass's.", "atoms_in_the_cell": {"Co": 91, "Ta": 5, "Zr": 4}, "structure": {"method": "A learned potential's quench, relaxed in r²SCAN by VASP.", "cubic_cell_side_angstrom": 10.527, "positions_angstrom": {"Co": [[6.0, 3.93, 5.11], [1.27, 6.37, 3.31], [6.83, 6.89, 9.07], [0.55, 8.48, 4.37], [5.9, 8.12, 4.62], [1.72, 10.46, 0.47], [3.95, 10.25, 9.86], [3.27, 5.81, 10.3], [0.84, 6.12, 1.02], [0.6, 3.77, 2.17], [9.93, 5.05, 7.83], [0.76, 1.08, 7.73], [6.28, 9.2, 9.33], [5.53, 1.63, 4.61], [3.72, 1.3, 3.02], [0.32, 1.95, 10.39], [10.25, 6.29, 5.55], [1.33, 8.56, 2.03], [9.31, 2.45, 8.27], [7.0, 6.59, 3.01], [8.48, 1.64, 10.49], [8.17, 5.4, 4.58], [9.23, 6.58, 9.96], [3.18, 0.9, 5.2], [9.11, 1.31, 6.14], [5.07, 10.03, 3.49], [7.08, 2.7, 8.84], [8.22, 4.09, 6.53], [5.62, 0.41, 7.78], [5.18, 5.57, 1.42], [10.0, 0.02, 9.38], [6.33, 0.84, 10.1], [5.69, 9.72, 1.07], [2.25, 2.75, 6.51], [3.45, 9.56, 1.72], [0.29, 7.63, 8.32], [9.2, 5.23, 2.19], [4.73, 6.44, 8.25], [1.52, 5.11, 6.98], [3.23, 8.52, 3.96], [2.07, 2.0, 1.58], [8.89, 2.86, 2.0], [7.94, 0.31, 8.2], [4.72, 7.74, 10.45], [7.79, 4.86, 8.75], [9.94, 1.74, 3.76], [4.43, 1.38, 0.88], [2.81, 4.63, 2.2], [1.0, 3.32, 8.49], [8.28, 7.79, 4.9], [3.71, 3.28, 4.53], [7.43, 5.43, 0.67], [5.72, 4.14, 7.53], [7.05, 4.21, 2.82], [4.53, 2.4, 6.64], [1.65, 10.5, 3.32], [6.91, 2.09, 6.59], [4.03, 3.58, 0.45], [7.02, 7.73, 0.75], [8.55, 8.58, 9.0], [8.6, 6.82, 7.32], [7.99, 2.74, 4.52], [4.76, 2.3, 9.06], [3.24, 0.66, 7.64], [4.7, 9.85, 5.9], [2.55, 1.79, 9.63], [8.11, 9.82, 0.43], [10.04, 4.2, 4.16], [4.96, 3.29, 2.59], [2.37, 8.05, 10.27], [7.3, 9.14, 2.87], [6.51, 3.15, 0.61], [1.78, 3.91, 0.12], [9.36, 10.04, 4.06], [2.55, 7.04, 7.97], [4.18, 8.83, 8.13], [1.66, 9.63, 8.72], [6.69, 8.62, 7.09], [5.56, 4.85, 9.72], [2.07, 6.82, 5.51], [3.8, 5.02, 6.35], [1.11, 5.7, 9.3], [5.16, 7.9, 2.35], [0.79, 0.67, 5.44], [1.61, 2.4, 3.92], [4.22, 7.53, 6.17], [1.78, 4.59, 4.7], [3.29, 4.17, 8.55], [0.01, 3.2, 6.15], [3.08, 7.02, 1.78], [0.02, 8.6, 10.51]], "Ta": [[7.18, 10.33, 5.28], [2.21, 9.19, 6.29], [10.04, 0.26, 1.68], [6.42, 6.22, 6.26], [9.62, 4.14, 10.38]], "Zr": [[9.36, 7.73, 2.26], [9.7, 9.27, 6.68], [6.97, 1.19, 2.38], [4.39, 5.88, 3.94]]}}, "density": {"method": "The volume that VASP's r²SCAN gave after the learned potential's quench.", "known_error": "Against 31 measured amorphous metals it was 3% high on average, and its root-mean-square error in a change was 9%.", "g_per_cm3": 9.44}}